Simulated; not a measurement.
{"material": "amorphous Ta₃₇Hf₃₆Sc₂₇ oxide", "nominal_atomic_percent": {"Hf": 11.8, "O": 67.21, "Sc": 8.85, "Ta": 12.13}, "how_its_cells_were_made": "The learned potential PET-MAD-S 1.6 cooled 6 melts of about 102 atoms (starting temperature 4400 to 4500 K) at 96 to 99 K/ps, with its pressure corrected to DFT's, to 45% of their starting temperature, and then to 300 K in a few ps. VASP, in r²SCAN+rVV10 without spin, then relaxed each glass's atoms and volume at 0 K. Springs kept the hot anions from pairing. So fast a quench leaves more disorder than a real glass has, and the composition may really crystallise or unmix.", "cell": "Number 1 of 6. One cell's values scatter about the glass's.", "atoms_in_the_cell": {"Hf": 12, "O": 70, "Sc": 9, "Ta": 13}, "structure": {"method": "A learned potential's quench, last relaxed in r²SCAN+rVV10 by our DFT code.", "cubic_cell_side_angstrom": 10.823, "positions_angstrom": {"Hf": [[1.63, 3.7, 2.45], [0.22, 7.1, 5.22], [0.96, 2.95, 10.15], [3.41, 0.05, 8.78], [10.44, 5.93, 1.36], [2.68, 9.22, 5.82], [1.07, 4.14, 6.55], [4.02, 4.69, 10.16], [0.33, 9.83, 8.13], [4.12, 2.91, 6.81], [9.48, 8.95, 2.01], [5.89, 8.26, 4.05]], "O": [[1.85, 9.03, 1.98], [6.01, 8.17, 9.79], [1.71, 6.01, 2.09], [0.66, 8.66, 6.44], [7.85, 8.53, 0.63], [6.29, 4.09, 2.64], [5.56, 5.65, 0.34], [10.73, 7.89, 0.79], [3.86, 6.47, 9.18], [3.34, 4.04, 3.69], [7.4, 2.59, 7.92], [8.18, 0.11, 2.32], [10.45, 10.65, 1.28], [5.4, 9.22, 2.13], [9.34, 2.48, 2.17], [4.17, 9.25, 4.52], [5.29, 3.04, 10.82], [1.03, 7.85, 9.05], [3.79, 7.52, 0.98], [7.92, 8.65, 3.6], [6.71, 10.44, 8.48], [4.67, 0.57, 10.4], [8.17, 8.0, 8.14], [9.6, 9.74, 9.34], [10.05, 5.9, 10.1], [4.18, 6.83, 3.72], [2.23, 2.41, 6.33], [8.14, 5.21, 6.97], [2.97, 4.64, 7.05], [3.56, 8.97, 9.48], [3.51, 7.39, 6.62], [9.07, 7.16, 5.46], [1.97, 5.06, 9.88], [7.65, 2.63, 0.3], [8.04, 10.73, 6.19], [6.3, 8.56, 6.22], [10.75, 4.6, 3.19], [9.99, 7.12, 3.08], [3.27, 0.23, 1.78], [2.81, 2.17, 9.65], [4.83, 1.29, 7.78], [8.4, 4.41, 4.32], [1.71, 1.95, 1.21], [4.28, 9.65, 7.28], [0.37, 3.86, 8.42], [1.53, 10.45, 9.69], [4.78, 1.78, 5.05], [7.54, 4.82, 9.77], [6.5, 6.92, 2.39], [10.2, 1.78, 10.25], [8.57, 1.66, 4.6], [0.18, 6.03, 7.07], [10.12, 10.02, 3.86], [3.21, 3.82, 1.02], [5.17, 4.23, 5.59], [8.45, 5.31, 1.55], [6.28, 10.48, 4.35], [10.45, 0.6, 7.08], [0.4, 4.1, 0.84], [6.0, 6.33, 7.73], [7.69, 0.25, 10.58], [0.82, 2.13, 3.64], [1.51, 5.48, 5.06], [6.61, 6.52, 4.92], [4.8, 1.96, 2.46], [2.22, 10.8, 4.41], [1.84, 7.95, 4.33], [5.03, 3.93, 8.45], [10.41, 2.93, 5.78], [2.06, 10.71, 7.15]], "Sc": [[1.86, 8.74, 10.73], [8.86, 1.67, 6.7], [1.3, 0.24, 2.49], [5.99, 10.59, 6.54], [4.4, 0.12, 3.46], [3.56, 5.75, 5.43], [6.36, 1.48, 9.6], [1.0, 1.1, 5.57], [8.11, 6.24, 3.58]], "Ta": [[7.79, 9.29, 9.57], [8.27, 10.55, 4.22], [6.9, 4.47, 8.13], [3.73, 1.82, 0.74], [9.04, 1.18, 0.81], [6.97, 4.32, 0.84], [0.59, 6.0, 8.95], [5.76, 7.81, 0.94], [7.55, 7.07, 6.61], [2.73, 7.45, 2.63], [5.03, 3.32, 3.83], [4.63, 7.79, 8.24], [9.67, 3.18, 3.9]]}}, "density": {"method": "The volume that VASP's r²SCAN+rVV10 gave after the learned potential's quench.", "known_error": "It was 4% from the measured density (root mean square) in 45 oxide glasses and dense films.", "g_per_cm3": 7.88}, "thermal_conductivity": {"method": "Calculated by the harmonic theory of Allen and Feldman, in r²SCAN+rVV10 without spin, by our plane-wave PAW DFT code. That relaxed the cell's atoms again at its volume, to 0.003 eV/Å, and found its force constants by perturbation theory, at 500 eV and Γ. They were interpolated to 4×4×4 wavevectors, with the long-ranged forces of the Born charges. A mode's diffusivity sums its couplings to the others by the heat flux, and we gave that sum's delta function a Gaussian's standard deviation of 1.1 meV, which is four spacings of the lower half of the modes. The modes have Bose–Einstein statistics, and the structure is frozen at every temperature. Anharmonicity, the long free paths of sound waves, any electrons' heat and a film's interfaces are left out.", "known_error": "It usually reads low, and it failed its check on films. For about 55 bulk oxide glasses at room temperature, it gave a median 0.8 of the measured value, and 0.65 to 1.1 for eight in ten. About a quarter of those were measured as diffusivities, which we multiplied by our own heat capacities. For 19 oxide and nitride films the median was 0.8 too, but that range was 0.5 to 1.6, and it predicted the changes between one laboratory's films no better than assuming none. In–Zn and In–Ga–Zn oxides read 0.45 to 0.75, and no oxide of Hf or Zr could be checked. Other temperatures are nearly unchecked, and the cold values can be much lower still, as Si₃N₄'s was at 100 K.", "at_300_k_w_per_m_k": 0.85, "along_x_y_and_z_at_300_k_w_per_m_k": [0.81, 0.844, 0.897], "by_temperature_w_per_m_k": {"100 K": 0.398, "150 K": 0.566, "200 K": 0.693, "250 K": 0.785, "300 K": 0.85, "400 K": 0.933, "500 K": 0.979, "600 K": 1.01}}, "dielectric_response": {"method": "Perturbation theory in r²SCAN+rVV10 by our DFT code, on a shifted 2×2×2 mesh, with the ions' part from the harmonic modes at Γ. One soft mode can dominate that part in a cell.", "known_error": "These weren't themselves checked against measurements. In 356 oxide cells both constants were a median 2% above those of a method in VASP, whose static constant erred by about 25% against measured oxides. That one was 1.6 to 1.8 times too high for five of nine films with much La or Zr, and only 0.4 to 0.6 of the four highest measured constants, those of Nb₂O₅, SrTa₂O₆, LaLuO₃ and a bismuth borate.", "electronic_dielectric_constant": 4.54, "static_dielectric_constant": 20.5, "mean_born_charges_e": {"Hf": 5.05, "O": -2.49, "Sc": 3.96, "Ta": 6.01}}, "run_times": ["r²SCAN+rVV10 relaxation, perturbation theory with a field and Allen–Feldman sums in our DFT code (104 atoms): 631 s on 16 vCPUs (AMD EPYC)."]}